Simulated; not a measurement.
{"formula": "Mg3CdTe4", "space_group": "P-43m", "property": "a dopant's or impurity's charge states, levels and formation energy", "of": {"defect": "Co on Cd's site"}, "series": ["Guests on Cd's site in Mg3CdTe4 (P-43m)", "Co on Cd's site in different crystals"], "results": {"r²SCAN+rVV10": {"method": {"name": "r²SCAN+rVV10 supercell at one k-point, searched from several starting structures in PBEsol, corrected for its size, and set against HSE06's band edges, with the energies of the states that are stable or nearly so from a larger supercell of 96 atoms", "program": "VASP 6.6.1 for the supercells and the alignment of the band edges, and our DFT code for the host's permittivities, gap in HSE06 and competing phases, with our own scripts for the search, the relaxations and the size correction", "known_error": "As it's run here, against 45 measured levels of 3d metals on a site (19 in Si or Ge), this method was 0.21 eV off on average, or 17% of the gap (101% at worst), and mostly too high, where guessing mid-gap is 24% off. Any that it didn't find in the gap (8) count as at its edge. That missed our pass mark, since it often mistook the change from one guest to another. As it's run here, 30 levels of 3d metals were 0.19 eV from measured ones on average, or 22% of their mean depth, and mostly too high. Any that it didn't find in the gap (1) count as at its edge. The tests of the method as it's run here weren't blind: the calculation, and our rules for which values count, were refined after results on those cases had been seen, though nothing was fitted to them. With earlier builds and no larger supercell, a blind test passed our mark on 28 levels of Ti to Cu, nearly all in tetrahedral semiconductors, whose depths were 0.18 eV from measured ones on average (21% of the mean depth), though both in gaps of over 3.5 eV were 0.8 eV too high. Formation energies were checked only for 8 interstitial 3d metals in Si, and were 0.43 eV (16%) from measured ones on average, and mostly too low.", "formation_energies": "They are VASP's, all lowered by 0.02 eV, which is our DFT code's difference from it on single points at a charge of 0, each with its own elements. That is because VASP's PAW files here are lighter."}, "values": {"host_band_gap_in_HSE06_eV": 2.75, "stable_charges": [1, 0, -1], "transition_levels": [{"charges": "+1/0", "above_valence_band_eV": 0.03, "below_conduction_band_eV": 2.73}, {"charges": "0/-1", "above_valence_band_eV": 2.18, "below_conduction_band_eV": 0.57}], "formation_energy_with_fermi_level_at_valence_band_top_eV": {"+2": 1.04, "+1": 0.6, "0": 0.63, "-1": 2.81}, "formation_energy_with_fermi_level_in_mid_gap_eV": 0.63, "growth_for_these_energies": {"favours_the_defect": "most", "chemical_potentials_from_elements_at_0_K_eV": {"Co": 0.0, "Cd": -0.72}, "in_equilibrium_with": ["elemental Co", "solid CoTe₂ from the Materials Project", "solid CdTe from the Materials Project"]}, "unpaired_electrons": {"+1": 4, "0": 3, "-1": 2}, "capture_of_a_carrier": {"charge_before": -1, "captures": "hole", "zero_phonon_line_eV": 2.18, "relaxation_energy_eV": 0.19, "mean_phonon_energy_meV": 30, "huang_rhys_factor": 6.2, "classical_barrier_to_nonradiative_capture_eV": 5.38, "emission_peak_if_radiative_eV": 2.0, "emission_width_at_300_K_eV": 0.24}}, "bader_charges": {"method": "Bader's partition of r²SCAN+rVV10's density in our DFT code, on VASP's structures and spins, in units of e. They are usually much smaller than formal charges.", "by_the_cell's_charge": {"+1": {"guest": 0.66, "atom_that_it_replaces": 0.62, "nearest_neighbours": [{"element": "Te", "count": 4, "mean_charge": -1.21, "in_the_perfect_crystal": -1.36}]}, "0": {"guest": 0.66, "atom_that_it_replaces": 0.62, "nearest_neighbours": [{"element": "Te", "count": 4, "mean_charge": -1.36, "in_the_perfect_crystal": -1.36}]}, "−1": {"guest": 0.38, "atom_that_it_replaces": 0.62, "nearest_neighbours": [{"element": "Te", "count": 4, "mean_charge": -1.46, "in_the_perfect_crystal": -1.36}]}}}, "second_code": {"method": "Our DFT code repeated the stable states in r²SCAN+rVV10 as single points on VASP's structures and spins, with its own PAW files and its own energies of the elements. It then searched each for a lower electronic state, with the spin free and the atoms held. The structures, the band edges, any change in a larger supercell and any hydrogen-like estimate are taken from the first calculation, so those aren't checked.", "levels_above_valence_band": {"(+1/0)": {"VASP_eV": 0.03, "dft_eV": 0.02, "difference_as_percent_of_the_gap": -0.3}, "(0/−1)": {"VASP_eV": 2.18, "dft_eV": 2.19, "difference_as_percent_of_the_gap": 0.3}}, "formation_energy_from_the_elements_in_mid_gap": {"VASP_eV": 1.36, "dft_eV": 1.35, "difference_as_percent": -1.2}, "search_by_charge": {"+1": "It found no state more than 0.05 eV lower.", "0": "It found no state more than 0.05 eV lower.", "−1": "It found no state more than 0.05 eV lower."}}}, "HSE06": {"method": {"name": "HSE06 supercell at one k-point, with the atoms relaxed from where r²SCAN+rVV10 left them after a search in PBEsol, and corrected for its size, with r²SCAN+rVV10's changes of energy in a larger supercell of 96 atoms", "program": "Our DFT code, after the semilocal runs in VASP 6.6.1, with our own scripts for the search, the relaxations and the size correction", "known_error": "As it's run here, against 45 measured levels of 3d metals on a site (19 in Si or Ge), this method was 0.18 eV off on average, or 16% of the gap (101% at worst), where guessing mid-gap is 24% off. Any that it didn't find in the gap (7) count as at its edge. That missed our pass mark, since it often mistook the change from one guest to another. As it's run here, 30 levels of 3d metals were 0.18 eV from measured ones on average, or 21% of their mean depth. Any that it didn't find in the gap (5) count as at its edge. The tests of the method as it's run here weren't blind: the calculation, and our rules for which values count, were refined after results on those cases had been seen, though nothing was fitted to them."}, "values": {"host_band_gap_eV": 2.75, "stable_charges": [0, -1], "transition_levels": [{"charges": "0/-1", "above_valence_band_eV": 2.29, "below_conduction_band_eV": 0.46}], "capture_of_a_carrier": {"charge_before": -1, "captures": "hole", "zero_phonon_line_eV": 2.29, "relaxation_energy_eV": 0.2, "mean_phonon_energy_meV": 30, "huang_rhys_factor": 6.6, "classical_barrier_to_nonradiative_capture_eV": 5.53, "emission_peak_if_radiative_eV": 2.09, "emission_width_at_300_K_eV": 0.25}}}, "DD-RSH-CAM": {"method": {"name": "DD-RSH-CAM supercell at one k-point, with the atoms relaxed from where r²SCAN+rVV10 left them after a search in PBEsol, and corrected for its size, with r²SCAN+rVV10's changes of energy in a larger supercell of 96 atoms", "program": "Our DFT code, after the semilocal runs in VASP 6.6.1, with our own scripts for the search, the relaxations and the size correction", "known_error": "As it's run here, against 42 measured levels of 3d metals on a site (19 in Si or Ge), this method was 0.23 eV off on average, or 19% of the gap (89% at worst), where guessing mid-gap is 24% off. Any that it didn't find in the gap (7) count as at its edge. That missed our pass mark, since it often mistook the change from one guest to another. It gave no value for 3 more. As it's run here, 27 levels of 3d metals were 0.44 eV from measured ones on average, or 51% of their mean depth. We count that as a miss. Any that it didn't find in the gap (7) count as at its edge. It gave no value for 3 more, which may be the harder ones. The tests of the method as it's run here weren't blind: the calculation, and our rules for which values count, were refined after results on those cases had been seen, though nothing was fitted to them."}, "values": {"host_band_gap_eV": 3.36, "stable_charges": [0], "transition_levels": []}}}, "agreement": "The functionals r²SCAN+rVV10, HSE06 and DD-RSH-CAM disagree on whether this defect can turn positive (a donor level) or negative (an acceptor level): in r²SCAN+rVV10 it is stable at a charge of +1, 0 and −1; in HSE06 at 0 and −1; in DD-RSH-CAM at 0. A level counts here however deep it is, and needn't dope the crystal. The one level that can be compared is (0/−1): r²SCAN+rVV10 and HSE06 put it 79% and 83% of the way up their gaps, and differ by 4% of the gap. These results aren't independent: the hybrids start from r²SCAN+rVV10's structures and spins, or from each other's, and try no other charge, and r²SCAN+rVV10 takes HSE06's band edges.", "formation_energy_from_the_elements_in_mid_gap": {"about": "The guest comes from its element at 0 K, and any atom that it replaces returns to its own, so no compound limits their chemical potentials. The Fermi level is in the middle of HSE06's gap, and each method has its own lowest charge there. The elements have r²SCAN's structures and magnetic orders in each method, but for weak moments and moves worth under 0.05 eV, and any change that r²SCAN found in a larger supercell is added in each. Unless it's noted otherwise, the r²SCAN and rev-vdW-DF2 values are VASP's, shifted by our DFT code's difference from it on single points in r²SCAN. The HSE06 value comes from the same code and supercells as its levels, with no dispersion forces. The rev-vdW-DF2 value comes from single points in VASP on r²SCAN's structures and spins, at each charge within 0.5 eV of the lowest in r²SCAN. HSE06's and rev-vdW-DF2's formation energies haven't been checked against measurements. HSE06's value rests on elemental Co, and a hybrid is poorly suited to a magnetic metal.", "r²SCAN+rVV10": {"program": "VASP, shifted towards our DFT code", "charge": 0, "energy_eV": 1.35}, "HSE06": {"program": "our DFT code", "charge": 0, "energy_eV": 0.3, "by_charge_with_fermi_level_at_valence_band_top_eV": {"0": 0.3, "−1": 2.6}}, "rev-vdW-DF2": {"program": "VASP, shifted towards our DFT code", "charge": 0, "energy_eV": 1.75}, "agreement": {"on_the_sign": "they agree", "spread_eV": 1.45, "spread_as_percent_of_the_mean_size": 128}}, "explaining_quantities": {"about": "These are for the first supercell, and the charges that came out stable, except those whose energy is only an estimate. Each functional relaxes from the last one's structure, and stops once it's predicted to gain under 8 meV more (16 in r²SCAN, after its first step), so distances may be a few hundredths of an Å off its own minimum, or still the last one's. One k-point can split bonds that should be equal, by as much as 6% for a soft centre in a narrow gap, and so a splitting of that size doesn't show a real distortion. A guest's move off its site may be false too. Orbitals are Kohn–Sham ones at the supercell's one k-point, which misses the band edges, and count from that functional's own valence-band top with no correction for the cell's charge, so they aren't transition levels. The nearest atoms needn't all be bonded.", "host_band_edges_on_r²SCAN+rVV10's_structure_with_the_mean_potentials_aligned": {"r²SCAN+rVV10": {"valence_band_top_eV": 0.0, "conduction_band_bottom_eV": 2.4}, "HSE06": {"valence_band_top_eV": -0.29, "conduction_band_bottom_eV": 2.46}}, "host_static_permittivity_in_r²SCAN_principal_values": [7.9, 7.9, 7.9], "r²SCAN+rVV10": {"moments_and_shares": "within VASP's atomic spheres", "nearest_atoms_of_the_replaced_atom_Å": {"Te": [2.83, 2.83, 2.83, 2.83]}, "by_charge": {"+1": {"nearest_atoms_Å": {"Te": [2.58, 2.58, 2.59, 2.59]}, "guest_off_its_site_Å": 0.01, "largest_move_of_a_host_atom_Å": 0.25, "the_cell's_moment_μB": 4, "moment_on_the_guest_μB": 2.52, "highest_filled_orbital": {"eV": -0.29, "percent_on_the_guest": 6}, "lowest_empty_orbital": {"eV": 0.09, "percent_on_the_guest": 80}}, "0": {"nearest_atoms_Å": {"Te": [2.63, 2.63, 2.63, 2.63]}, "guest_off_its_site_Å": 0.01, "largest_move_of_a_host_atom_Å": 0.21, "the_cell's_moment_μB": 3, "moment_on_the_guest_μB": 2.42, "highest_filled_orbital": {"eV": -0.15, "percent_on_the_guest": 54}, "lowest_empty_orbital": {"eV": 1.73, "percent_on_the_guest": 89}}, "-1": {"nearest_atoms_Å": {"Te": [2.61, 2.63, 2.65, 2.65]}, "guest_off_its_site_Å": 0.11, "largest_move_of_a_host_atom_Å": 0.25, "the_cell's_moment_μB": 2, "moment_on_the_guest_μB": 1.87, "highest_filled_orbital": {"eV": 1.92, "percent_on_the_guest": 90}, "lowest_empty_orbital": {"eV": 3.21, "percent_on_the_guest": 7}}}}, "HSE06": {"moments_and_shares": "Hirshfeld's and Voronoi's, in our DFT code", "nearest_atoms_of_the_replaced_atom_Å": {"Te": [2.83, 2.83, 2.83, 2.83]}, "by_charge": {"0": {"nearest_atoms_Å": {"Te": [2.67, 2.67, 2.67, 2.67]}, "guest_off_its_site_Å": 0.01, "largest_move_of_a_host_atom_Å": 0.17, "the_cell's_moment_μB": 3, "moment_on_the_guest_μB": 2.64, "highest_filled_orbital": {"eV": -0.26, "percent_on_the_guest": 2}, "lowest_empty_orbital": {"eV": 2.82, "percent_on_the_guest": 73}}, "-1": {"nearest_atoms_Å": {"Te": [2.64, 2.66, 2.68, 2.68]}, "guest_off_its_site_Å": 0.11, "largest_move_of_a_host_atom_Å": 0.22, "the_cell's_moment_μB": 2, "moment_on_the_guest_μB": 1.92, "highest_filled_orbital": {"eV": 1.46, "percent_on_the_guest": 72}, "lowest_empty_orbital": {"eV": 3.68, "percent_on_the_guest": 1}}}}, "DD-RSH-CAM": {"moments_and_shares": "Hirshfeld's and Voronoi's, in our DFT code", "nearest_atoms_of_the_replaced_atom_Å": {"Te": [2.84, 2.84, 2.84, 2.84]}, "by_charge": {"0": {"nearest_atoms_Å": {"Te": [2.73, 2.73, 2.73, 2.73]}, "guest_off_its_site_Å": 0.01, "largest_move_of_a_host_atom_Å": 0.11, "the_cell's_moment_μB": 3, "moment_on_the_guest_μB": 2.88, "highest_filled_orbital": {"eV": -0.29, "percent_on_the_guest": 1}, "lowest_empty_orbital": {"eV": 4.23, "percent_on_the_guest": 4}}}}}, "structure": {"host": {"relaxed_in": "r²SCAN+rVV10", "relaxed_by": "our DFT code", "cell": {"a": 6.458}, "sites": [["Mg", "3c", 0, 0.5, 0.5], ["Cd", "1a", 0, 0, 0], ["Te", "4e", 0.2529, 0.2529, 0.2529]], "starting_structure": "an ordered model of a disordered alloy, made by putting other elements into a structure from the Materials Project or the Crystallography Open Database and relaxing it with the learned potential PET-OMat"}, "defect_in_r²SCAN+rVV10": {"supercell_vectors_Å": [[6.458, -6.458, 6.458], [6.458, -6.458, -6.458], [6.458, 12.917, 0.0]], "the_16_nearest_atoms_from_the_guest_by_charge_Å": {"+1": [["Te", 1.48, 1.47, 1.52], ["Te", -1.48, -1.48, 1.52], ["Te", 1.48, -1.49, -1.51], ["Te", -1.49, 1.49, -1.51], ["Mg", 0.04, 3.21, -3.2], ["Mg", -0.03, -3.21, -3.19], ["Mg", -3.21, -0.03, -3.2], ["Mg", -0.02, 3.22, 3.2], ["Mg", 3.22, 0.02, -3.2], ["Mg", -3.21, -3.21, -0.02], ["Mg", 0.03, -3.22, 3.2], ["Mg", 3.22, 3.2, -0.02], ["Mg", -3.22, 0.03, 3.2], ["Mg", 3.23, -0.03, 3.2], ["Mg", -3.21, 3.21, 0.02], ["Mg", 3.22, -3.22, 0.02]], "0": [["Te", 1.52, 1.52, 1.52], ["Te", -1.52, -1.51, 1.52], ["Te", -1.52, 1.52, -1.51], ["Te", 1.52, -1.52, -1.51], ["Mg", -0.01, 3.19, 3.18], ["Mg", 0.01, -3.19, 3.18], ["Mg", 0.0, 3.19, -3.19], ["Mg", 0.0, -3.19, -3.19], ["Mg", 3.19, -0.01, 3.18], ["Mg", -3.19, 0.01, 3.18], ["Mg", 3.19, 0.0, -3.19], ["Mg", -3.19, 0.0, -3.19], ["Mg", 3.2, 3.19, 0.0], ["Mg", -3.2, -3.19, 0.0], ["Mg", 3.2, -3.2, 0.0], ["Mg", -3.2, 3.2, 0.0]], "-1": [["Te", 1.55, -1.54, -1.44], ["Te", -1.57, 1.58, -1.4], ["Te", -1.53, -1.45, 1.6], ["Te", 1.45, 1.53, 1.6], ["Mg", 0.0, -3.16, -3.08], ["Mg", 3.16, 0.0, -3.08], ["Mg", -3.21, 0.08, -3.06], ["Mg", -0.07, 3.21, -3.06], ["Mg", -3.19, -3.12, 0.15], ["Mg", 3.12, 3.19, 0.15], ["Mg", 3.18, -3.18, 0.09], ["Mg", -0.06, -3.12, 3.25], ["Mg", 3.12, 0.07, 3.25], ["Mg", -3.19, 0.01, 3.26], ["Mg", -0.01, 3.2, 3.26], ["Mg", -3.22, 3.24, 0.08]]}}}, "notes": {"on all the methods": ["Charges from +3 to −3 were calculated, in a supercell of 48 atoms whose images lie 11.2 Å apart. There, at one mean-value k-point, away from Γ, VASP relaxed 51 defect structures with PBEsol, and then, with r²SCAN+rVV10, the best at each charge that the defect held. A relaxation stops, often at its first step in the second functional, once it is predicted to gain under 4 meV more in the first or 8 meV in the second (16 after its first step), and that gain is counted. One that runs out of steps may have up to 50 meV left. The size correction (after Kumagai and Oba) uses a static permittivity of 7.9. Of the structures in PBEsol, 16 began from random distortions, at charges of +2, +1, 0 and −1. Where PBEsol left other forms near the best there, the lowest few were relaxed in r²SCAN+rVV10 too. That stage found no clearly lower state that is counted.", "Only the nearest neighbours are listed, so longer bonds may be left out.", "Every value leaves out spin–orbit coupling, which in r²SCAN+rVV10 narrows the host's gap by 0.26 eV (11%).", "The host was relaxed with its symmetry kept. On a coarser k-mesh that both codes took, VASP's gap with the supercell's PAW files differs from our DFT code's in HSE06 by −0.081 eV (−3.0%), and in DD-RSH-CAM by −0.085 eV (−2.5%). The conduction-band bottom is set by our DFT code's gap, so depths below it from VASP's cells would change by as much against VASP's own.", "DD-RSH-CAM's share of exact exchange comes from the electronic permittivity in r²SCAN, and wasn't made self-consistent. Fitted to the screening in the random-phase approximation on r²SCAN's bands, its inverse range is 1.11 Å⁻¹.", "The search can still miss a lower structure. In 91 settled defects of a random sample, twelve further random starting structures at each charge that they held lowered the least energy at some Fermi level by over 0.1 eV in 11, in r²SCAN's first supercell. The median of those falls was 0.4 eV (17% of the gap), and the largest 1.9 eV. Counting unstable charges too, 27 of 424 states fell by over 0.1 eV. This record's values include no such further random structures.", "To scale any error here, 0.1 eV is 3.6% of this crystal's gap in HSE06. The tests and other runs of ours that the methods' notes cite mostly used earlier builds of the programs."], "on r²SCAN+rVV10": ["Aligned by the mean electrostatic potential, HSE06's valence-band top lies 0.29 eV below r²SCAN+rVV10's, and its conduction-band bottom 0.06 eV above r²SCAN+rVV10's, whose gap is 2.40 eV with the supercell's settings. Unless it is said below, a deep level stays put while those edges move, so its depth changes by that edge's shift.", "With r²SCAN+rVV10, VASP also relaxed the states that are stable or nearly so in a larger supercell, of 96 atoms whose images lie 15.8 Å apart, and corrected them likewise. That changed their energies by −0.05 eV at +1, −0.01 eV at 0 and −0.02 eV at −1. The results include those changes, while the structures and the relaxation that follows a capture are the first cell's. Any other charge takes the change of the nearest one that was repeated. Counting from the valence-band top, the first cell alone gave (0/−1) at 2.19 eV.", "At a charge of +1, with four unpaired electrons and 77% of the atoms' spin on one Co, it has 4 Te at 2.59 Å, where Cd had 4 Te at 2.83 Å. At a charge of 0, with three unpaired electrons and 92% of the atoms' spin on one Co, it has 4 Te at 2.63 Å, where Cd had 4 Te at 2.83 Å. At a charge of −1, with two unpaired electrons and 99% of the atoms' spin on one Co, it has 4 Te at 2.61 to 2.65 Å, where Cd had 4 Te at 2.83 Å.", "These energies put the crystal 1 meV per atom above its competing phases of other formulas, which is within the functional's error, so it is taken as level with them, which narrows the chemical potentials' range or fixes them.", "At a charge of −1 the defect can capture a hole from the valence-band top, which frees 2.18 eV. The atoms then move, by 2.0 amu^½ Å in mass-weighted distance, and give 0.19 eV to phonons, so the emission peaks at 2.00 eV. Of that relaxation, 0.10 eV is the correction for the cell's size, mostly for the ions' polarisation beyond it. The motion and its forces are only those within the cell. By the forces that set off that motion, the phonons' mean energy is 30 meV, and so the Huang–Rhys factor is 6.2. That makes the band 0.18 eV wide at half its height in the cold, and 0.24 eV at 300 K. The two states' parabolas cross 5.4 eV up, which is the classical barrier to capture without light. Any error in HSE06's gap passes into these energies. Stiff modes rule the phonons' mean energy, so the Huang–Rhys factor is a lower bound. This isn't the light of a transition within Co's own d or f shells, which wasn't calculated. In our tests of an earlier version of this method in GaN, emission peaks were 0.15 to 0.9 eV too low, or 4 to 26% of its gap.", "Where Co has a partly filled d or f shell, its levels are less sure, since r²SCAN misplaces such a shell.", "With the Fermi level at the valence-band top, the formation energy is 2.11 eV at a charge of +3 and 11.44 eV at −3. By these runs those charges are never stable, and in a larger cell the defect may not keep them.", "At a charge of +2, where it isn't stable, the last carriers may be the band's own, which only so small a cell holds near the defect. The level (+1/0) lies inside r²SCAN's own valence band, and would leave the gap if it moved with that edge to HSE06's. The level (+1/0) lies so near the valence-band top that the charge +1 may not be stable. HSE06 often makes so wide a gap too narrow, by a few tenths of an eV or, in the widest, by over 2 eV, so levels may lie further from one edge or both than is given, and one just inside the true gap may be missed. The edges' error also passes into the formation energies of charged states, and of those with a shallow or localised carrier.", "The chemical potentials rest on energies at 0 K in r²SCAN+rVV10, by our DFT code, of the elements, the host and any competing phases, each relaxed within its symmetry and searched for lower magnetic states in small cells. Those phases were picked from lists of known and predicted crystals by earlier calculations and learned potentials' estimates, so one may have been missed. Unmeasured cells that seem to be only the host with a little of the guest weren't counted."], "on HSE06": ["Our DFT code then relaxed the perfect cell and six of the defect's structures in HSE06, on the same lattice but without dispersion forces. The perfect cell's atoms hardly moved. The valence-band top and the gap of 2.75 eV are HSE06's by our DFT code for the crystal's own cell, whose atoms were relaxed likewise, but on a k-mesh and with its symmetry kept. That hardly changed the gap.", "At each structure's end our DFT code searched for a lower electronic state, with the net spin free. The atoms were held in that search, so it can miss a state that is lower only once they have moved. At a charge of +3 it found a state 0.49 eV lower, with a net moment of 0.0 μB, which isn't counted, since a carrier is in a band or a wide orbital there, which gains too much by exchange with itself in so small a cell. At a charge of −3 it found a state 1.33 eV lower, with a net moment of 2.0 μB, which isn't counted, since a carrier is in a band or a wide orbital there, which gains too much by exchange with itself in so small a cell.", "With r²SCAN+rVV10, VASP also relaxed the states that are stable or nearly so in a larger supercell, of 96 atoms whose images lie 15.8 Å apart, and corrected them likewise. That changed their energies by −0.05 eV at +1, −0.01 eV at 0 and −0.02 eV at −1. HSE06 wasn't run in that cell, and its energies at those charges are given the same changes. Any other charge takes the change of the nearest one that was repeated.", "As the Fermi level rises through the gap, the defect's charge goes from 0 to −1. (0/−1) lies 2.29 eV above the valence-band top and 0.46 eV below the conduction-band bottom. No positive state was found to be stable in the gap (though the crossing (+1/0) lies only 0.48 eV inside the valence band).", "Counting from the valence-band top, the study from r²SCAN+rVV10's energies, in the same gap, has (+1/0) at 0.03 eV; (0/−1) at 2.18 eV.", "At a charge of 0, with three unpaired electrons and 88% of the atoms' spin on one Co, it has 4 Te at 2.67 Å, where Cd had 4 Te at 2.83 Å. At a charge of −1, with two unpaired electrons and 95% of the atoms' spin on one Co, it has 4 Te at 2.64 to 2.68 Å, where Cd had 4 Te at 2.83 Å.", "In HSE06 some of the charge is in a band at a charge of +2, so that state is left out.", "The defect's own relaxation in HSE06 gained 0.04 eV at +3, 0.04 eV at +1, 0.02 eV at 0, 0.02 eV at −1 and 0.13 eV at −3.", "At a charge of −1 the defect can capture a hole from the valence-band top, which frees 2.29 eV. The atoms then move, by 2.0 amu^½ Å in mass-weighted distance, and give 0.20 eV to phonons, so the emission peaks at 2.09 eV. Of that relaxation, 0.10 eV is the correction for the cell's size, mostly for the ions' polarisation beyond it. The motion and its forces are only those within the cell. By the forces that set off that motion, the phonons' mean energy is 30 meV, and so the Huang–Rhys factor is 6.6. That makes the band 0.18 eV wide at half its height in the cold, and 0.25 eV at 300 K. The two states' parabolas cross 5.5 eV up, which is the classical barrier to capture without light. Any error in HSE06's gap passes into these energies. Stiff modes rule the phonons' mean energy, so the Huang–Rhys factor is a lower bound. This isn't the light of a transition within Co's own d or f shells, which wasn't calculated. This hybrid's light, as it's calculated here, wasn't checked against measurement.", "Where Co has a partly filled d or f shell, its levels are less sure, since its starting structures and spins come from semilocal functionals, and a hybrid too can misplace such a shell.", "HSE06 often makes so wide a gap too narrow, by a few tenths of an eV or, in the widest, by over 2 eV, so levels may lie further from one edge or both than is given, and one just inside the true gap may be missed."], "on DD-RSH-CAM": ["Our DFT code then relaxed the perfect cell and six of the defect's structures in DD-RSH-CAM, on the same lattice but without dispersion forces. The perfect cell's atoms moved by up to 0.01 Å, which gained 0.00 eV, and the defect's structures were given the same moves beforehand. The valence-band top and the gap of 3.36 eV are DD-RSH-CAM's by our DFT code for the crystal's own cell, whose atoms were relaxed likewise, but on a k-mesh and with its symmetry kept. That narrowed the gap by 0.01 eV. DD-RSH-CAM's share of exact exchange falls from 100% at short range to 18% at long range, which is the inverse of the crystal's electronic permittivity, and is half way between at 0.4 Å.", "At each structure's end our DFT code searched for a lower electronic state, with the net spin free. The atoms were held in that search, so it can miss a state that is lower only once they have moved. At a charge of +3 the state that counts is that search's, with two unpaired electrons, and lies 3.78 eV below the state with no net spin from which the search began, which is part of its gain on relaxing.", "With r²SCAN+rVV10, VASP also relaxed the states that are stable or nearly so in a larger supercell, of 96 atoms whose images lie 15.8 Å apart, and corrected them likewise. That changed their energies by −0.05 eV at +1, −0.01 eV at 0 and −0.02 eV at −1. DD-RSH-CAM wasn't run in that cell, and its energies at those charges are given the same changes. Any other charge takes the change of the nearest one that was repeated.", "The defect is neutral at every Fermi level, with no level found in the gap. No positive state was found to be stable in the gap (though the crossing (+3/0) lies only 0.31 eV inside the valence band). No negative state was found to be stable in the gap (though the crossing (0/−1) lies only 0.39 eV inside the conduction band).", "Counting from the valence-band top, the study from r²SCAN+rVV10's energies, in HSE06's gap of 2.8 eV, has (+1/0) at 0.03 eV; (0/−1) at 2.18 eV. That puts (+1/0) 2.73 eV and (0/−1) 0.57 eV below HSE06's conduction-band bottom.", "At a charge of 0, with three unpaired electrons and 96% of the atoms' spin on one Co, it has 4 Te at 2.73 Å, where Cd had 4 Te at 2.84 Å.", "In DD-RSH-CAM some of the charge is in a band at a charge of +2, +1 and −3, so those are left out.", "The defect's own relaxation in DD-RSH-CAM gained 4.37 eV at +3, 0.10 eV at 0 and 0.06 eV at −1.", "Where Co has a partly filled d or f shell, its levels are less sure, since its starting structures and spins come from semilocal functionals, and a hybrid too can misplace such a shell."]}, "run_times": ["HSE06 single point, with a search for lower states, in our DFT code, 2 runs (48 atoms): 387 to 1,169 s each on 8 vCPUs (Intel Xeon).", "HSE06 relaxation, with a search for lower states, in our DFT code, 7 runs (48 atoms): 166 to 4,653 s each on 8 vCPUs (AMD EPYC, Intel Xeon).", "HSE06 band edges of the host in our DFT code, 2 runs (8 atoms): 9 to 14 s each on 16 vCPUs (AMD EPYC).", "HSE06 relaxation of the host's own cell in our DFT code (8 atoms): 12 s on 8 vCPUs (Intel Xeon).", "DD-RSH-CAM single point, with a search for lower states, in our DFT code (48 atoms): 474 s on 8 vCPUs (AMD EPYC).", "DD-RSH-CAM relaxation, with a search for lower states, in our DFT code, 8 runs (48 atoms): 357 to 29,456 s each on 8 vCPUs (AMD EPYC, Intel Xeon).", "DD-RSH-CAM band edges of the host in our DFT code, 2 runs (8 atoms): 14 to 17 s each on 16 vCPUs (AMD EPYC).", "DD-RSH-CAM relaxation of the host's own cell in our DFT code (8 atoms): 51 s on 8 vCPUs (Intel Xeon).", "HSE06 single point of a reference in our DFT code, 2 runs (2 atoms): 35 to 239 s each on 8 vCPUs (AMD EPYC).", "r²SCAN+rVV10 single point, with a search for lower states, in our DFT code, 4 runs (48 atoms): 88 to 985 s each on 8 vCPUs (AMD EPYC, Intel Xeon).", "r²SCAN+rVV10 single point of a reference in our DFT code, 2 runs (2 atoms): 4 to 22 s each on 8 vCPUs (AMD EPYC)."]}